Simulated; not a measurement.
{"formula": "Pr3Cu4Sn4", "space_group": "Immm", "property": "relaxed structure and formation energy", "method": {"name": "r²SCAN", "program": "our DFT code", "known_error": "On compounds of trivalent lanthanides with 4f in the core in our tests, it missed measured volumes by 1.5% and five formation enthalpies by 0.1 eV per atom on average. Its competing phases and elements may have used one too. Put on one zero, their energies agreed within 0.13 meV per atom in nine of ten, but about one magnetic run in fifty ended in another state."}, "notes": ["A learned potential took the relaxation's first steps, and DFT finished it. No distortion of lower symmetry was looked for, except any that an order of spins or orbitals brings, so the crystal may be unstable against one.", "The values with spin–orbit coupling rest on a further run, with no atom moved. All the others leave it out. The coupling's change in the states at the Fermi level is from a coarse mesh of k-points, which in our tests left it up to 0.06 per eV per atom off.", "The hull is built from a list of measured and predicted phases of these elements, in the same method. Most of those were relaxed by a learned potential and then loosely by DFT, which in a few left the potential's cell as it was.", "The states at the Fermi level are averaged over about 0.1 eV.", "A label such as Pr1 counts that element's sites, in the structure's order.", "The formation energy is relative to double hcp Pr, fcc Cu and grey Sn.", "Pr is calculated as trivalent, with its 4f electrons held in the core, so their moment and levels are left out. Its PAW file is pslibrary's, regenerated with an added f projector that was set by agreement with VASP.", "Holding 4f in the core leaves false steps in formation energy from one lanthanide to the next. The energy above the hull mostly cancels these steps. r²SCAN puts grey tin, the reference for Sn, about 0.1 eV per atom too far below white tin, the metal (against the real difference in Mehl et al., arXiv:2010.07168). So a metal's formation energy can be about 0.1 eV too high for each Sn atom, as our fit to measured intermetallics also finds, with a wide scatter. That changes its energy above the hull only where elemental Sn is a competing phase. A frozen 4f shell overstates the lanthanides' contraction. In our r²SCAN tests against measured cells, insulators' volumes were typically 2% too large with Pr or Nd and 1 to 2% too small with Dy to Tm, against 0.5% too large with Y, La or Lu.", "Its values with spin–orbit coupling are our DFT code's without it, plus the changes that VASP finds in r²SCAN, since our DFT code can't add it with our PAW files that hold 4f electrons in the core."], "values": {"formation_energy_eV_per_atom": -0.576, "energy_above_hull_meV_per_atom": 0, "band_gap_eV": 0.0, "states_at_fermi_level_per_eV_per_atom": 0.21, "unenhanced_sommerfeld_coefficient_mJ_per_K2_per_mol_of_atoms": 0.49, "density_g_per_cm3": 7.84, "volume_Å3_per_atom": 22.16, "magnetic_order_without_4f_moments": "none", "formation_energy_with_spin_orbit_eV_per_atom": -0.574, "band_gap_with_spin_orbit_eV": 0.0, "states_at_fermi_level_with_spin_orbit_per_eV_per_atom": 0.21, "dimensions_of_bonding": 3, "is_polar": false, "nearest_neighbours_Å": {"Cu–Cu": 2.54, "Cu–Sn": 2.66, "Pr–Sn": 3.12}, "neighbours": {"Pr1": "6 Sn (4 at 3.12 and 2 at 3.27 Å)", "Pr2": "8 Sn (2 at 3.22, 4 at 3.37 and 2 at 3.73 Å), 6 Cu (4 at 3.25 and 2 at 3.26 Å) and 3 Pr at 4.06 Å", "Cu": "1 Cu at 2.54 Å, 4 Sn (1 at 2.66, 2 at 2.73 and 1 at 2.86 Å) and 3 Pr (2 at 3.25 and 1 at 3.26 Å)", "Sn1": "2 Cu at 2.66 Å, 1 Sn at 2.80 Å and 6 Pr (2 at 3.12 and 4 at 3.37 Å)", "Sn2": "6 Cu (4 at 2.73 and 2 at 2.86 Å) and 5 Pr (2 at 3.22, 1 at 3.27 and 2 at 3.73 Å)"}, "lowest_mixture_of_other_formulas": [{"formula": "PrCuSn", "space_group": "P6_3mc", "share_of_atoms": 0.545, "formation_energy_eV_per_atom": -0.644, "structure_is_by_analogy": true}, {"formula": "PrCu2Sn2", "space_group": "P4/nmm", "share_of_atoms": 0.455, "formation_energy_eV_per_atom": -0.462, "structure_is_from": "the Materials Project"}], "energy_above_that_mixture_meV_per_atom": -15}, "structure": {"cell": {"a": 4.593, "b": 7.027, "c": 15.108}, "sites": [["Pr", "2a", 0, 0, 0], ["Pr", "4j", 0.5, 0, 0.3657], ["Cu", "8l", 0, 0.3193, 0.3332], ["Sn", "4h", 0, 0.1993, 0.5], ["Sn", "4i", 0, 0, 0.2164]], "relaxed_in": "r²SCAN", "before_relaxation": {"source": "a calculated one from the Materials Project", "space_group": "Immm", "cell": {"a": 4.593, "b": 7.018, "c": 15.125}, "sites": [["Pr", "2a", 0, 0, 0], ["Pr", "4j", 0.5, 0, 0.3659], ["Cu", "8l", 0, 0.3187, 0.333], ["Sn", "4h", 0, 0.1995, 0.5], ["Sn", "4i", 0, 0, 0.2165]]}}, "measured": ["The measured magnetic order is antiferromagnetic, by neutron diffraction, on a powder (Wawrzyńska and Szytuła, Materials Science-Poland, 2006). The calculation holds the 4f electrons of Pr in the core, and so leaves out their moments.", "A real order can be non-collinear, or repeat over a longer distance than any of the few arrangements that are calculated."], "notes_on_the_results": {"notes": ["No other structure of this formula was found to lie lower.", "The relaxed crystal is itself among the listed phases, one from the Materials Project, and the Materials Project or the COD lists a sample in its space group.", "No lower state came from starting with parallel spins."]}, "run_times": {"relaxation_and_ground_state": ["The learned potential PET-OMat, first guess at the structure, which DFT may not use (11 atoms): 12 s on 4 vCPUs (Intel Xeon).", "Our DFT code, r²SCAN single point, 4 runs (11 atoms): from 16 s to 18 s (both of those: 135 k-points, spin-polarised, light settings) on 4 vCPUs (AMD EPYC), summing to 68 s.", "Our DFT code, r²SCAN single point (11 atoms, 432 k-points): 15 s on 16 vCPUs (AMD EPYC).", "Our DFT code, r²SCAN relaxation, 2 runs (11 atoms): 17 s (160 k-points, 6 steps) and 18 s (432 k-points, 4 steps) on 16 vCPUs (AMD EPYC).", "Our DFT code, r²SCAN single point with band energies (11 atoms, 192 k-points, bands at 175 k-points): 18 s on 16 vCPUs (AMD EPYC)."]}}